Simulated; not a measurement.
{"formula": "BaSrCuGe2Si", "space_group": "Fmmm", "property": "optical response and colour of a metal", "method": {"name": "r²SCAN", "program": "dft", "known_error": "In our tests on 21 metals, its reflectance near 633 nm missed the measured one by 4 percentage points in the median, but by 19 to 28 in copper, TiN and AuAl₂, and in an earlier test by 38 in VN."}, "notes": ["The spectrum is that of independent particles, without local fields or spin–orbit coupling. The free electrons' damping isn't calculated, but taken as 0.1 eV. The transitions between bands are smeared by 0.1 eV, and their lifetimes, which would smooth peaks and dips, are left out.", "A reflectance is a flat surface's at normal incidence, and the colour is that of its mirror reflection in daylight. They and ε are means over polarisations. The film is free-standing and has that mean ε, and the sunlight is AM1.5G. The sphere is far smaller than the wavelength, and a value for a range is a mean over photon energy.", "The lowest plasmon is taken as the first energy at which ε₁ rises through zero with an ε₂ under 2, or under 5 if that zero is sharp. The strongest peak of energy loss can lie far higher. Over 8 eV ε₁ often grazes zero, so the plasmon can be many eV wide, and another zero could have counted. Its energy hasn't been tested against measurement."], "values": {"unscreened_plasma_energy_of_free_electrons_eV": 1.67, "least_unscreened_plasma_energy_over_polarisations_eV": 1.23, "polarisation_of_plasmon_and_onset": "along c", "lowest_plasmon_eV": 11.98, "interband_onset_eV": null, "reflectance_percent": {"450 nm": 42, "550 nm": 43, "633 nm": 41, "650 nm": 41}, "permittivity_at_633_nm": {"ε1": 9.0, "ε2": 15}, "interband_ε2": {"0.5 eV": 19, "0.75 eV": 19, "1 eV": 9.5, "1.25 eV": 8.9, "1.5 eV": 13, "2 eV": 15, "3 eV": 13, "5 eV": 6.9}, "colour_CIELAB": {"L*": 71, "a*": -2, "b*": 0, "C*": 2}, "sunlight_absorbed_by_an_opaque_piece_percent": 58, "daylight_through_a_10_nm_film_percent": 30, "width_of_hyperbolic_range_eV": 0.0, "absorption_of_a_small_sphere_in_water_um2_per_um3": {"400 to 700 nm": 12, "700 to 1350 nm": 4.9}, "mean_interband_ε2_from_800_to_2500_nm": 13}, "structure": {"cell": {"a": 8.463, "b": 9.701, "c": 14.552}, "sites": [["Ba", "8h", 0, 0.2463, 0], ["Sr", "8f", 0.25, 0.25, 0.25], ["Cu", "8i", 0, 0, 0.3286], ["Ge", "16n", 0.2477, 0, 0.4121], ["Si", "8i", 0, 0, 0.171]], "relaxed_in": "r²SCAN", "starting_structure": "a calculated one from the Open Quantum Materials Database"}, "ground_state": {"method": "r²SCAN", "program": "dft", "energy_above_hull_meV_per_atom": 6, "magnetic_order": "none"}, "notes_on_the_results": {"notes": ["The free electrons' plasma energy is 1.67 eV (1.7 along a, 1.2 along b and 2.0 along c). The plasmon is given for light polarised along c, where the crystal conducts best. That polarisation's ε₁ first rises through zero at 0.39 eV, but with an ε₂ of 29 that is too damped to count as a plasmon. The lowest zero that is sharp, or has little loss, is the plasmon at 11.98 eV.", "Up to 8 eV, the mean ε₂ of the transitions between bands has a local peak of 15 at 1.8 eV. For light polarised along c, the ε₂ of the transitions between bands is already over 1 at 0.3 eV, the lowest energy that is looked at, so no onset is given. A clear window, in which it stays under 1 just above the plasmon, is looked for only where the plasmon lies under 5 eV.", "At 633 nm, by axis, ε is 9.5 + 19i along a, 6.9 + 4.0i along b and 11 + 22i along c. Depending on the polarisation, it reflects 48% along a, 24% along b and 51% along c, a contrast of 26 points by the unrounded values.", "The absorption of a small sphere of it in water has no strong, clear peak between 0.5 and 5 eV, but rises to 65 μm² per μm³ by 5 eV. The sphere's plasmon needs ε₁ near −3.5 and a small ε₂.", "From 3.11 eV to 6.17 eV, ε₁ is negative for one polarisation and positive for another, and that is the widest of several such stretches. But to count as hyperbolic it has to be larger in size than ε₂ in both, and no such range is 0.05 eV wide. Within that stretch it comes nearest at 5.00 eV, where ε is −3.2 + 7.2i along a, 3.7 + 7.2i along b and −3.4 + 6.3i along c."]}, "run_times": {"this_property": ["r²SCAN single point with independent-particle optics (12 atoms, 180 k-points, 175 bands, k·p interpolation between the k-points): 2.4 min on 4 vCPUs (AMD EPYC)."]}}